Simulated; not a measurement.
{"formula": "LaAuSb2", "space_group": "P4/nmm", "property": "sound speeds, the Debye temperature, and rough estimates of the thermal conductivity", "method": {"name": "Christoffel's equation for sound, starting from the crystal as relaxed in LDA", "program": "dft", "run_in": "LDA", "by_quantity": ["Debye temperature, longitudinal speed of sound, transverse speed of sound: LDA, from the elastic constants"], "in_general": "The elastic constants, from strained cells in the ground state's own method, give the speeds and the Debye temperature. Cahill's model gives the conductivity of a glass, and Slack's formula a rough one for the crystal, with no scattering calculated and the anharmonicity guessed from Poisson's ratio. In our test on 51 measured crystals, with r²SCAN's elastic constants, Slack's was typically off by a factor of 2.6, either way. The ground state's own program gives the stresses. Our own scripts fit the elastic constants to them, and apply the published formulas."}, "structure": {"origin_choice": 2, "cell": {"a": 4.395, "c": 10.234}, "sites": [["La", "2c", 0.25, 0.25, 0.2528], ["Au", "2a", 0.75, 0.25, 0], ["Sb", "2b", 0.75, 0.25, 0.5], ["Sb", "2c", 0.25, 0.25, 0.8282]], "relaxed_in": "LDA", "starting_structure": "a measured one from the Crystallography Open Database"}, "values": {"longitudinal_sound_speed_of_a_polycrystal_in_km/s": 3.57, "shear_sound_speed_of_a_polycrystal_in_km/s": 1.86, "Debye_mean_of_the_sound_speeds_in_km/s": 2.07, "highest_sound_speed_in_any_direction_in_km/s": 3.81, "lowest_sound_speed_in_any_direction_in_km/s": 1.57, "acoustic_impedance_of_a_polycrystal_in_MRayl": 34.8, "Debye_temperature_from_the_elastic_constants_in_K": 211, "least_lattice_thermal_conductivity_at_300_K_by_Cahill's_model_in_W/(m_K)": 0.46, "lattice_thermal_conductivity_at_300_K_by_Slack's_formula_in_W/(m_K)": null}, "notes_on_the_results": {"notes": ["Sound, from the elastic constants by the DFT code's LDA: in a polycrystal 3.57 km/s lengthwise and 1.86 in shear, from a bulk modulus of 79.7 GPa, a shear modulus of 33.5 GPa and a density of 9.73 g/cm³. Its acoustic impedance is 34.8 MRayl.", "The three waves' speeds in km/s are 3.66, 2.22 and 1.87 along a; 3.14, 1.87 and 1.87 along c. Over all directions they range from 1.57 to 3.81.", "Debye temperature: 211 K, from a mean speed of 2.07 km/s, which is over the single crystal's directions and weights the slowest waves most.", "Cahill's model gives 0.46 W/(m K) at 300 K for the conductivity that its lattice would have as a glass, which is roughly the least that it could have.", "In LDA it is a metal, whose electrons carry and scatter heat, so Slack's estimate is left out."]}, "run_times": {"this_calculation": ["LDA relaxation in a fixed cell for the elastic constants, 4 runs (8 atoms, 1,792 k-points): from 46 s (4 steps) to 3.4 min (6 steps) on 16 vCPUs, summing to 6.5 min."]}}